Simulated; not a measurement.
{"fragment": "Ni(CH2CHCH2)", "formula": "NiC3H5", "face": "δ-Ni₂Si(100)", "about": "Part of a network of reactions for the thermal atomic layer deposition of Ni2Si on itself. The slab was cut from the crystal at rev-vdW-DF2's lattice (a = 5.016, b = 3.715, c = 7.040 Å), and is 6.9 Å thick, with its lowest 44% of atoms held and Ni outermost. In rev-vdW-DF2 it had the lowest surface energy, by only 1 to 3%, of 57 endings of 9 low-index faces that aren't polar, each in its smallest cell, at chemical potentials midway between those of the film's equilibria with its two neighbouring solids. In rev-vdW-DF2's tests of this slab with Cl, CO and an adatom, a finer k-mesh than the energies' moved an energy of adsorption by up to 0.007 eV (0.5%), a wider cell (where the site was the same) by 0.009 eV (0.7%), and more held layers by 0.07 eV (5.0%), where the percentages are of those energies' mean size. The film is taken to be this form of the crystal, though it may grow in another, or be amorphous.", "method": "Plane-wave PAW DFT. rev-vdW-DF2 made the structures and vibrations, from starts that learned potentials proposed, and r²SCAN+rVV10, optB88-vdW and RPBE are single points on those structures. optB88-vdW is close kin to rev-vdW-DF2, so their agreement shows little, and RPBE has no dispersion, so it binds large fragments too weakly. A star marks what is adsorbed. Each fragment is alone in its cell on a clean face, where a film that grows is crowded and rough. Energies are electronic, with no zero-point energy unless they say so. The slab is Ni48Si24, with its lowest 32 atoms held, in a cell of 1.05 nm² by 22.5 Å, with a dipole correction. Its k-mesh is 2×2 shifted for structures and 3×3 for energies, which are extrapolated from a Gaussian smearing of 0.2 eV. Each energy had a search for lower electronic states. rev-vdW-DF2's also tested for a magnet, and the other methods have spin only where it found one. Free molecules and solids were relaxed in rev-vdW-DF2 too, in cells and meshes of their own, and each method has one cutoff for them and the slab. Atoms count as bonded within 1.22 times the sum of their covalent radii plus 0.1 Å, and hollows of different stacking aren't told apart. Wavenumbers are with the slab held still, so by the reduced mass the stretch of a bond to one of its atoms is too low, by up to about half where that atom is much the lighter.", "search": "The learned potential PET-MAD relaxed 112 starts, which were made by docking it at random sites. It then tried 64 changes to the lowest. Another learned potential relaxed 144 more starts. DFT relaxed 5 of the proposed structures.", "known_errors": ["Against 9 binding energies of H, O and small molecules on Ru, Rh and Ir, derived from measurements, the mean absolute error was 0.33 eV (29% of the mean size) in rev-vdW-DF2, 0.49 (43%) in r²SCAN+rVV10, 0.33 (29%) in optB88-vdW and 0.29 (25%) in RPBE. In rev-vdW-DF2, all of them were too strong. RPBE's error is mostly that of NH₃ and two alkanes, which it binds too weakly or not at all. In rev-vdW-DF2, 7 differences between them of over 0.2 eV (0.61 on average) were 25% off, and 100% had the right sign. So rev-vdW-DF2 missed our pass mark (0.2 eV and 25%, with differences under 50% off and 85% right in sign). Trends between faces are barely tested. No measured case had a halogen, a precursor or a large ligand, or was on Mo or a compound.", "In all 26 whole reactions that were checked against tabulated enthalpies (of metal halides, carbonyls and RuO₄), all four methods put the way from the gaseous precursor to the film too far uphill, by a mean 1.6 to 1.9 eV a molecule (47% to 57% of the mean size). Their spread doesn't show this error, and how it's shared among the steps is unknown.", "A random 75 early fragments were searched again, about three times as hard and from another seed. In rev-vdW-DF2 that found a state over 0.1 eV lower (3% of a mean formation energy) in 6 of them, by at most 0.8 eV. The larger ones among them had had about 50 to 65 starts on PET-MAD, where later ones have 112."], "formation_energy_eV": {"reaction": "Ni(solid) + 3 CH4(g) → Ni(CH2CHCH2)* + 3.5 H2(g)", "rev-vdW-DF2": 1.98, "r²SCAN+rVV10": 2.15, "optB88-vdW": 2.06, "RPBE": 2.97, "range": "0.99 eV, 43% of their mean size (0.17 eV without RPBE)", "signs": "agree"}, "in_rev-vdW-DF2": {"bonded": "Ni to 3 Ni and 2 Si; C to 1 Ni (×3)", "bonds_to_the_slab_Å": {"Ni1–Si(s)": [2.23, 2.28], "Ni1–Ni(s)": [2.39, 2.61, 2.67], "C2–Ni(s)": [2.31], "C5–Ni(s)": [2.19], "C7–Ni(s)": [2.04]}, "own_bonds_Å": {"Ni1–C2": 1.98, "C2–H3": 1.13, "C2–H4": 1.1, "C2–C5": 1.47, "C5–H6": 1.09, "C5–C7": 1.41, "C7–H8": 1.09, "C7–H9": 1.09}, "bader_charge_e": -0.31, "bader_charges_e": {"Ni1": -0.0, "C2": -0.23, "H3": -0.0, "H4": 0.04, "C5": -0.1, "H6": 0.04, "C7": -0.14, "H8": 0.04, "H9": 0.03}, "work_function_eV": {"clean": 4.95, "with_it": 4.38}, "d_band_centre_of_the_bonded_atoms_when_clean_eV": -1.56, "largest_move_of_a_slab_atom_Å": 0.34, "wavenumbers_cm-1": "88 98 105 179 192 210 303 382 428 479 611 728 858 899 921 946 1013 1151 1213 1335 1382 1451 2667 2957 3019 3044 3106", "poses_and_their_eV_above_it_on_the_structures_mesh": [["Ni to 3 Ni and 2 Si; C to 1 Ni (×3)", 0.0], ["Ni to 4 Ni and 2 Si; C to 1 Ni", 0.06]], "structure_Å": "Ni1 0.00 0.00 0.49; C2 1.21 0.65 1.91; H3 2.33 0.83 1.90; H4 0.99 -0.17 2.62; C5 0.44 1.88 2.11; H6 -0.54 1.76 2.57; C7 0.93 3.20 1.97; H8 0.35 4.02 2.40; H9 2.01 3.36 1.93; Ni(s) -0.96 -0.92 -1.82; Ni(s) 0.76 0.93 -1.58; Si(s) -1.50 1.24 -0.70; Si(s) 1.22 -1.41 -0.72; Ni(s) 2.55 0.34 0.06; Ni(s) 0.17 2.76 0.13"}, "run_times": ["a search for a fragment's poses with the learned potential PET-MAD (81 atoms): 751 s on 16 vCPUs (AMD EPYC).", "relaxations with a learned potential, and not DFT (81 atoms): 26 s on one shared H100.", "rev-vdW-DF2 relaxation of a slab, 6 runs (72 to 81 atoms): 23 to 305 s each on 16 vCPUs (AMD EPYC).", "rev-vdW-DF2 single point on a slab, with a search for lower electronic states, 4 runs (72 to 81 atoms): 21 to 380 s each on 16 vCPUs (AMD EPYC).", "r²SCAN+rVV10 single point on a slab, with a search for lower electronic states, 2 runs (72 to 81 atoms): 89 to 94 s each on 16 vCPUs (AMD EPYC).", "optB88-vdW single point on a slab, with a search for lower electronic states, 2 runs (72 to 81 atoms): 32 to 39 s each on 16 vCPUs (AMD EPYC).", "RPBE single point on a slab, with a search for lower electronic states, 2 runs (72 to 81 atoms): 26 to 46 s each on 16 vCPUs (AMD EPYC).", "rev-vdW-DF2 force constants of an adsorbate by finite differences in the DFT code, 2 runs (81 atoms): 441 to 471 s each on 16 vCPUs (AMD EPYC)."]}